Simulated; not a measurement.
{"formula": "SnO", "space_group": "Pbcm", "property": "effective masses", "method": {"name": "r²SCAN+rVV10 without spin–orbit coupling or phonons, as the bare bands' conductivity masses, averaged over each edge's carriers at 300 K", "program": "Our DFT code and BoltzTraP2 26.3.1", "known_error": "In our tests against HSE06 with spin–orbit coupling, r²SCAN's mean masses were 8% off for the electrons of 12 semiconductors and 13% off for the holes of nine, which were mostly too light."}, "notes": ["The layers lie in the bc plane.", "A carrier's mass is the harmonic mean over directions.", "The distance to the next band is the least at one k-point, among the states within 0.1 eV of the edge.", "Coordinates of k are in the reciprocal axes of the conventional cell.", "The remaining notes are on the crystal's structure and ground state.", "The gap in r²SCAN+rVV10 is typically 20 to 30% too narrow, by our tests."], "caution": "The crystal's structure or ground state is in some doubt; see the notes after the results.", "values": {"electron_mass_mₑ": 0.38, "electron_masses_by_direction_mₑ": {"along c": 0.28, "along b": 0.44, "along a": 0.47}, "electron_mass_within_layers_mₑ": 0.34, "electron_density_of_states_mass_mₑ": 1.0, "effective_density_of_conduction_states_at_300_K_per_cm3": 2.6e+19, "conduction_bottom_at": "near k = (0.5, 0.43, 0.36)", "distance_to_the_next_conduction_band_eV": 0.0, "hole_mass_mₑ": 1.6, "hole_masses_by_direction_mₑ": {"along c": 1.0, "along b": 2.1, "along a": 2.5}, "hole_mass_within_layers_mₑ": 1.4, "hole_density_of_states_mass_mₑ": 4.5, "effective_density_of_valence_states_at_300_K_per_cm3": 2.4e+20, "valence_top_at": "near k = (0.07, 0.3, 0)", "distance_to_the_next_valence_band_eV": 0.0}, "structure": {"cell": {"a": 5.86, "b": 5.486, "c": 4.41}, "sites": [["Sn", "4d", 0.2262, 0.0174, 0.25], ["O", "4d", 0.1175, 0.3929, 0.25]], "relaxed_in": "r²SCAN+rVV10", "starting_structure": "a calculated one from the Open Quantum Materials Database"}, "ground_state": {"method": "r²SCAN+rVV10", "program": "our DFT code", "energy_above_hull_meV_per_atom": 90, "magnetic_order": "none"}, "repeats": [{"of": "a calculation of effective masses", "report": ["Carrier masses, on the structure that our DFT code relaxed, by BoltzTraP2 on VASP's bands in r²SCAN+rVV10 without spin–orbit coupling, whose gap is 1.89 eV. They are averaged over the carriers in all of a band edge's valleys at 300 K, with one relaxation time. Below, k is in the reciprocal axes of the conventional cell.", "Electrons, whose edge lies at a point near k = (0.5, 0.43, 0.36): 0.28 mₑ along c, 0.44 along b and 0.47 along a, with a harmonic mean of 0.38. Within the layers the mass runs from 0.28 mₑ along c to 0.44 along b, with a harmonic mean of 0.34. Their density-of-states mass, with all bands and valleys, is 1.02 mₑ. At the edge's own wavevector, the next band lies 0.16 eV higher. Among the states within 0.1 eV of the edge, that vertical distance falls to zero.", "Holes, whose edge lies at a point near k = (0.07, 0.3, 0): 1.02 mₑ along c, 2.09 along b and 2.50 along a, with a harmonic mean of 1.61. Within the layers the mass runs from 1.02 mₑ along c to 2.09 along b, with a harmonic mean of 1.37. Their density-of-states mass, with all bands and valleys, is 4.50 mₑ. At the edge's own wavevector, the next band lies 0.14 eV lower. Among the states within 0.1 eV of the edge, that vertical distance falls to zero.", "Each run chooses its own uniform k-mesh, which here has 350 points, so part of any difference from another run may be the mesh's."], "run_times": {"this_calculation": ["BoltzTraP2, band interpolation and Boltzmann transport (8 atoms, 4 bands, 807 irreducible k-points): 28 s on 4 vCPUs (AMD EPYC)."]}}], "notes_on_the_results": {"notes": ["The remaining notes are on the crystal's structure and ground state.", "Another structure of this formula, a measured one (COD 1100021) in space group P4/nmm, lies 51 meV per atom below the crystal."]}, "run_times": {"this_property": ["Our DFT code, r²SCAN+rVV10 single point with band energies, 2 runs (8 atoms, 72 k-points): 6 s (bands at 2 k-points) and 9 s (bands at 72 k-points) on 4 vCPUs (AMD EPYC).", "Our DFT code, r²SCAN+rVV10 single point with band energies, 5 runs (8 atoms, 72 k-points): from 5 s (bands at 247 k-points) to 9 s (bands at 320 k-points) on 16 vCPUs (AMD EPYC), summing to 34 s.", "BoltzTraP2, band interpolation and Boltzmann transport (8 atoms, 4 bands, 807 irreducible k-points): 21 s on 4 vCPUs (AMD EPYC).", "Together these used 11 vCPU-minutes."]}}